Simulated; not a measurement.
{"formula": "BiInTeS2", "space_group": "P2_1/m", "property": "point defect", "of": {"defect": "N on S's site", "site": ["S", "2e", 0.9453, 0.25, 0.1215]}, "method": {"name": "DD-RSH-CAM supercell at one k-point, with the atoms held where r²SCAN+rVV10 left them after a search in PBEsol, and corrected for its size", "program": "VASP 6.6.1, with our DFT code for the band gap and the permittivities, and pydefect 0.10.1 for the correction", "known_error": "Four deep acceptors' levels were 0.4 to 1.2 eV deeper than measured."}, "notes": ["VASP then ran DD-RSH-CAM on four of the defect's structures and on the perfect cell, with the atoms held. Those are the states that were stable in r²SCAN or might become so, and the hybrid hasn't tested any other charge. The valence-band top is the perfect cell's highest level, moved by r²SCAN's step from its k-point to the true top, and the gap of 1.6 eV is DD-RSH-CAM's by our DFT code. These values leave out spin–orbit coupling, which narrows the ground state's gap by 0.12 eV. DD-RSH-CAM's share of exact exchange falls from 100% at short range to 9% at long range, which is the inverse of the crystal's electronic permittivity, and is half way between at 0.4 Å.", "Only the nearest neighbours are listed, so longer bonds may be left out.", "The remaining notes are on the crystal's structure and ground state.", "With spin–orbit coupling a gap in r²SCAN+rVV10 is usually too narrow, so it needn't be nearer the real one than the gap without."], "caution": "Some of these results are doubtful; see the notes after them.", "values": {"host_band_gap_eV": 1.63, "stable_charges": [1, -1], "further_charges_may_be_stable": true, "transition_levels": [{"charges": "+1/-1", "above_valence_band_eV": 0.26, "below_conduction_band_eV": 1.37}]}, "structure": {"cell": {"a": 6.748, "b": 5.321, "c": 7.947, "beta": 96.66}, "sites": [["Bi", "2e", 0.2416, 0.25, 0.4084], ["In", "2e", 0.1172, 0.25, 0.8619], ["Te", "2e", 0.4946, 0.25, 0.7628], ["S", "2e", 0.9015, 0.25, 0.5711], ["S", "2e", 0.9453, 0.25, 0.1215]], "relaxed_in": "r²SCAN+rVV10", "starting_structure": "a calculated one from the Alexandria database"}, "ground_state": {"method": "r²SCAN+rVV10", "program": "our DFT code", "energy_above_hull_meV_per_atom": 110, "magnetic_order": "none"}, "notes_on_the_results": {"notes": ["Charges from +1 to −1 were calculated, in a supercell of 50 atoms whose images lie 11.0 Å apart. There, at one mean-value k-point, away from Γ, VASP relaxed ten defect structures with PBEsol, and then, with r²SCAN+rVV10, the best at each charge that the defect held. A relaxation stops, often at its first step in the second functional, once it is predicted to gain under 4 meV more in the first or 8 meV in the second, and that gain is counted. One that runs out of steps may have up to 50 meV left. The size correction (after Kumagai and Oba) uses a static permittivity of 20 to 109 by axis. Of two sites it is on the one that is lowest at a charge of −1, by 0.13 eV in PBEsol. Its other charges were started only there, and on another site its levels may differ.", "As the Fermi level rises through the gap, the defect's charge goes from +1 to −1. (+1/−1) lies 0.26 eV above the valence-band top and 1.37 eV below the conduction-band bottom. It takes more than one electron at once, but there the charge 0 lies 0.09 eV higher, so near that a negative U isn't shown.", "Counting from the valence-band top, the study from r²SCAN+rVV10's energies, in HSE06's gap of 1.6 eV, has (+1/0) at 0.12 eV; (0/−1) at 0.14 eV. That puts (+1/0) 1.49 eV and (0/−1) 1.47 eV below HSE06's conduction-band bottom. That study's energy at a charge of 0 isn't plain r²SCAN's, whose self-interaction tends to spread a carrier. The trapped hole's energy is taken from its orbital, as calculated in the same structure without that carrier.", "At a charge of −1, it has 3 In at 2.17 Å and 1 Bi at 2.35 Å, where S had 3 In at 2.48 to 2.70 Å and 1 Bi at 2.85 Å, and lies 0.5 Å off the site, and 2 In atoms have moved 0.7 Å towards the defect's site. At a charge of +1, it has 1 Te at 2.11 Å and 3 In at 2.23 to 2.31 Å, where S had 3 In at 2.48 to 2.70 Å and 1 Bi at 2.85 Å (of which 1 Bi is now 4.15 Å away), and lies 1.1 Å off the site.", "These further numbers aren't settled. Another state at a charge of 0 isn't counted, since a carrier has a wide orbital, which in so small a cell gains too much by exchange with itself. If it is counted, then by DD-RSH-CAM's own states, at +1, 0 and −1, (+1/0) lies 0.17 eV above the valence-band top, and (0/−1) lies 0.35 eV above the valence-band top. The energy of so spread a hole depends on the cell. At its one k-point, the perfect crystal's highest filled level lies 0.11 eV below the valence-band top, and the hole gains up to 0.15 eV by exchange with itself.", "The remaining notes are on the crystal's structure and ground state.", "Spin–orbit coupling narrows the gap in r²SCAN+rVV10 little, if at all. In our tests on such compounds of Pb, Bi or Po, that gap was typically 20 to 30% narrower than HSE06's, which may itself be too wide."]}, "run_times": {"this_property": ["Our DFT code, r²SCAN DFPT permittivity and Born charges with their ground state (10 atoms, 60 k-points, 280-point k-mesh for the density and further k-points of its own for the field's response): 2.2 min on 16 vCPUs (Intel Xeon).", "Our DFT code, RPA@r²SCAN dielectric matrix at one q-point with its ground state (10 atoms, 2 k-points, 1,182 empty bands, 150 eV screening cutoff): 15 s on 16 vCPUs (AMD EPYC).", "Our DFT code, DD-RSH-CAM single point (10 atoms, 75 k-points): 4.2 min on 16 vCPUs (Intel Xeon).", "Our DFT code, DD-RSH-CAM's screened stand-in single point with band energies (10 atoms, 75 k-points, bands at 8 k-points): 3.1 min on 16 vCPUs (AMD EPYC).", "Our DFT code, r²SCAN single point, 2 runs (10 atoms): 6 s (36 k-points) and 17 s (150 k-points) on 4 vCPUs (AMD EPYC).", "Our DFT code, r²SCAN single point with band energies (10 atoms, 36 k-points, bands at 97 k-points): 9 s on 16 vCPUs (AMD EPYC).", "Our DFT code, r²SCAN single point with band energies, 4 runs (10 atoms): from 9 s (36 k-points, bands at 10 k-points) to 22 s (36 k-points, bands at 67 k-points) on 4 vCPUs, summing to 55 s.", "Our DFT code, HSE06 single point with band energies (10 atoms, 75 k-points, bands at 9 k-points): 6.4 min on 16 vCPUs (AMD EPYC).", "Our DFT code, r²SCAN DFPT Γ-point phonons, permittivity and Born charges with their ground state (10 atoms, 60 k-points, 280-point k-mesh for the density and further k-points of its own for the field's response): 98 s on 16 vCPUs (AMD EPYC).", "Our DFT code, r²SCAN DFPT Γ-point phonons with their ground state (10 atoms, 210 k-points): 56 s on 16 vCPUs (AMD EPYC).", "pydefect, finite-size charge corrections, 14 runs: 3 to 4 s each on 4 vCPUs (AMD EPYC), summing to 44 s.", "Its runs, timed or not, include those on the perfect crystal, and the semilocal search for the defect's structures."]}}